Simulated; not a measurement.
{"material": "amorphous SiO₂/largely crystalline HfO₂ with an oxide layer of 50% Ge and 50% La, at 3.6×10¹⁴ cations/cm²", "family": "thinner and thicker dipole layers between amorphous silica and largely crystalline hafnia", "design": {"dopant": "La", "codopant": "Ge", "share": 50, "cations": 4}, "added_cations_1e14_per_cm2": {"Ge": 1.81, "La": 1.81}, "method": "Learned potentials made this structure. NEP89 quenched the two films, and PET-MAD relaxed them, and then, with every mass set to 25 u, melted the middle of the stack at 5000 K, held it at 3200 K for 4.5 ps, cooled it to 1400 K in 9 ps and then to 100 K, and relaxed it. r²SCAN at 500 eV (PAW, Γ point, dipole correction) then relaxed it for up to 12 steps, towards 0.12 eV/Å. Atoms tagged 0 stayed where the potentials put them, and those tagged 2 moved as one body. The undoped stacks' and crystalline oxides' values were calculated beforehand in the DFT code, with the same PAW files. A threshold shift is the vacuum step of a blank, which is the same stack with a layer of HfO₂, less this stack's. The blank's layer has as many cations as this one. What HSE06 adds to the blank is taken from a blank with eight. No cell was tested for whether bonds still join the silica to the hafnia.", "check_against_measurements": "At this dose the method failed its check. With La, Al and Y, mean shifts from the blank were 0.165 V off, where predicting no shift gives 0.166, though the three came out in the measured order. From the stack with no layer, which wasn't the check's zero, they were 0.05 V off. The measured values were interpolated or scaled from other doses, and the other elements and quantities are unchecked at this one. No measured shift was compared for Ge. Measured with La alone, in other stacks: −55 mV for each 10¹⁴/cm² (Suarez-Segovia et al., IEEE Electron Device Letters), and −0.35 V from a cap of unknown dose (Sato et al., VLSI Symposium 2008).", "limits": "There is no silicon channel, gate metal or fixed charge, and the layer was put at the interface by hand. The potentials have no explicit long-range electrostatics. PET-MAD's energies favour large dipoles more than r²SCAN's do, so it probably exaggerates differences between layers. The slab's free faces can set its gap. The melt's height is fixed by an assumed volume for each oxide, which the added thickness mostly repeats.", "note": "This is one small glass. Its step scatters from glass to glass by 0.6 to 1.2 V, depending on the layer, so only the mean of many is a prediction. A state's shares are as the DFT code divides it among the atoms, and another division would give other shares.", "zero_of_the_shifts": "The blank only adds HfO₂ to HfO₂, which should shift nothing, yet its vacuum step lies 0.21 ± 0.05 V from that of the stack with no layer, for an unknown cause. So the zero of these shifts is unsure by about that much, and those from the blank were mostly more negative than the measured ones.", "threshold_shift_of_all_cells_V": {"mean": -0.225, "standard_error": 0.069, "cells": 127, "mean_from_the_stack_with_no_layer": -0.007}, "r2SCAN": {"vacuum_step_hafnia_less_silica_eV": -0.027, "slab_gap_eV": 3.073, "highest_filled_state_shares": {"O": 0.96, "Si": 0.0, "Hf": 0.04, "La": 0.0, "Ge": 0.0}, "lowest_empty_state_shares": {"O": 0.56, "Si": 0.05, "Hf": 0.24, "La": 0.02, "Ge": 0.12}, "threshold_shift_V": -1.316, "largest_force_left_eV_per_angstrom": 0.093, "dopants": {"Ge": {"effective_coordination_number": 3.97, "oxygen_bond_angstrom": 1.745, "share_of_its_oxygens_on_Si": 0.43, "share_of_its_oxygens_on_Hf": 0.43}, "La": {"effective_coordination_number": 5.08, "oxygen_bond_angstrom": 2.396, "share_of_its_oxygens_on_Si": 0.45, "share_of_its_oxygens_on_Hf": 0.82}}, "Si_O_Si_bridges": 42, "oxygens_on_one_Si": 12, "O_O_bonds": 0}, "structure_from_the_learned_potentials": {"cell_angstrom": [10.5, 10.5, 28.0], "elements": "O O O O O Si Si O Si Si Si O Si Si O O O Si O Si Si O O Si Si Si O O O O O Si O O O O O O O O Si O O O Si O O O O O O O O Si O O O Si Si O Si Si Si O Si O Si O O O O O Hf O O O Hf O Hf O O O O O O O Hf O O O Hf Hf O O O O Hf O O O O O O Hf Hf O Hf O Hf O O Hf O O Hf Hf O O Hf O Hf O Hf O Hf O Hf O O Hf O Hf O O Hf O O O O O O O Hf Hf La La O O O O O O Ge O Ge", "tags": "10101100000011110010110100110001001100111010000101011100101101001011011021122222121211221221222121211111111222211122211221121112221212122121121111111111111", "positions_angstrom": [[9.926, 7.206, 10.752], [6.463, 9.793, 5.3], [6.628, 1.79, 12.579], [7.145, 3.904, 5.681], [1.558, 3.286, 17.713], [9.341, 0.719, 9.068], [5.062, 9.721, 6.138], [4.737, 3.018, 6.224], [2.286, 0.317, 6.218], [1.471, 7.931, 7.486], [6.609, 5.971, 8.573], [3.157, 4.156, 7.954], [1.979, 4.521, 12.075], [9.655, 5.71, 11.348], [1.256, 8.108, 9.095], [2.725, 5.262, 13.296], [5.326, 6.929, 8.198], [5.747, 4.28, 6.416], [7.036, 3.814, 14.307], [3.699, 2.698, 7.414], [0.26, 8.55, 10.278], [4.702, 3.111, 11.179], [3.79, 0.089, 5.582], [5.064, 1.859, 12.197], [8.681, 3.822, 6.249], [6.807, 9.943, 8.567], [9.879, 9.858, 9.824], [3.111, 8.218, 13.296], [4.597, 8.189, 6.028], [6.177, 4.528, 7.966], [0.676, 4.201, 8.593], [3.948, 2.062, 10.122], [8.748, 3.639, 7.868], [8.982, 10.395, 5.361], [0.465, 5.074, 12.059], [6.824, 6.353, 10.152], [1.889, 9.407, 6.929], [8.011, 6.479, 7.852], [9.787, 2.129, 9.774], [7.699, 0.716, 9.07], [2.149, 3.99, 9.232], [4.516, 2.015, 8.632], [5.458, 9.296, 13.825], [9.978, 0.842, 7.577], [9.97, 1.032, 5.961], [5.452, 10.163, 7.677], [8.366, 7.775, 5.538], [2.393, 2.467, 9.828], [2.732, 6.909, 7.234], [1.1, 8.986, 11.599], [0.962, 0.732, 5.353], [1.89, 0.122, 13.454], [4.356, 0.79, 11.112], [1.729, 9.053, 13.082], [9.45, 2.54, 5.602], [2.49, 1.681, 7.091], [9.074, 2.622, 13.82], [7.912, 9.303, 5.879], [6.576, 7.808, 10.926], [6.49, 8.995, 9.816], [9.066, 6.73, 6.593], [7.474, 2.291, 13.902], [4.341, 6.862, 6.889], [4.889, 5.607, 5.984], [4.74, 7.949, 13.234], [9.337, 5.275, 5.911], [9.726, 3.628, 9.132], [5.135, 7.7, 11.693], [0.046, 7.358, 6.923], [2.473, 4.889, 10.552], [9.153, 4.67, 10.23], [7.828, 9.237, 7.513], [9.532, 9.446, 21.16], [7.501, 8.076, 18.151], [4.219, 2.762, 19.06], [0.145, 0.696, 20.881], [6.864, 7.695, 22.251], [5.712, 2.446, 22.69], [4.273, 2.444, 21.171], [2.904, 9.437, 22.633], [5.038, 8.446, 16.676], [0.46, 5.946, 22.696], [9.617, 0.702, 16.657], [5.713, 5.949, 22.69], [7.132, 1.227, 15.071], [4.346, 6.037, 19.012], [6.865, 4.196, 22.256], [2.903, 5.94, 22.644], [1.504, 5.633, 18.728], [0.146, 4.194, 20.884], [9.53, 2.446, 21.163], [0.614, 7.578, 18.59], [2.867, 0.694, 20.685], [5.393, 4.194, 20.874], [2.904, 2.436, 22.649], [6.36, 5.965, 17.41], [9.531, 5.946, 21.159], [10.068, 9.283, 19.014], [0.461, 2.443, 22.7], [3.962, 3.045, 16.66], [9.242, 4.213, 16.864], [3.076, 5.531, 16.355], [1.876, 2.91, 12.361], [3.205, 4.564, 18.319], [9.137, 4.596, 14.367], [9.533, 6.008, 18.936], [5.411, 1.838, 17.802], [5.394, 7.692, 20.865], [4.276, 5.942, 21.17], [2.87, 7.682, 20.685], [8.152, 2.45, 22.628], [8.303, 6.336, 17.253], [4.671, 0.493, 16.485], [0.837, 8.151, 14.113], [1.613, 7.691, 22.27], [1.611, 4.191, 22.276], [8.12, 4.196, 20.671], [2.192, 0.62, 17.295], [5.608, 7.592, 18.476], [8.12, 0.7, 20.671], [6.861, 0.696, 22.254], [8.104, 6.12, 15.26], [8.474, 2.158, 17.231], [8.152, 9.446, 22.621], [10.474, 4.214, 18.54], [9.478, 2.525, 18.934], [2.087, 6.353, 14.822], [2.868, 4.184, 20.692], [0.462, 9.444, 22.697], [4.277, 9.442, 21.162], [7.67, 8.187, 12.038], [1.613, 0.692, 22.272], [6.656, 3.14, 17.174], [0.148, 7.696, 20.876], [6.145, 9.966, 15.505], [5.713, 9.446, 22.684], [8.152, 5.95, 22.623], [2.044, 8.13, 17.34], [8.123, 7.694, 20.669], [9.842, 7.724, 16.972], [1.728, 2.399, 15.034], [5.391, 0.696, 20.869], [3.401, 9.543, 17.388], [8.817, 9.586, 17.474], [5.423, 4.95, 15.521], [8.888, 7.951, 13.856], [7.191, 0.566, 17.757], [4.176, 1.853, 13.574], [7.894, 9.063, 15.643], [4.91, 6.71, 14.231], [8.74, 5.725, 12.704], [4.433, 9.291, 19.017], [2.403, 1.78, 13.564], [0.376, 5.462, 14.907], [2.387, 2.175, 16.623]]}, "structure_after_r2SCAN": {"cell_angstrom": [10.5, 10.5, 28.0], "elements": "O O O O O Si Si O Si Si Si O Si Si O O O Si O Si Si O O Si Si Si O O O O O Si O O O O O O O O Si O O O Si O O O O O O O O Si O O O Si Si O Si Si Si O Si O Si O O O O O Hf O O O Hf O Hf O O O O O O O Hf O O O Hf Hf O O O O Hf O O O O O O Hf Hf O Hf O Hf O O Hf O O Hf Hf O O Hf O Hf O Hf O Hf O Hf O O Hf O Hf O O Hf O O O O O O O Hf Hf La La O O O O O O Ge O Ge", "tags": "10101100000011110010110100110001001100111010000101011100101101001011011021122222121211221221222121211111111222211122211221121112221212122121121111111111111", "positions_angstrom": [[9.729, 7.335, 10.665], [6.463, 9.793, 5.3], [6.442, 1.765, 12.531], [7.145, 3.904, 5.681], [0.911, 3.59, 17.447], [9.298, 0.772, 9.047], [5.062, 9.721, 6.138], [4.737, 3.018, 6.224], [2.286, 0.317, 6.218], [1.471, 7.931, 7.486], [6.609, 5.971, 8.573], [3.157, 4.156, 7.954], [1.935, 4.661, 12.036], [9.619, 5.853, 11.348], [1.208, 8.125, 9.082], [2.686, 5.246, 13.351], [5.326, 6.929, 8.198], [5.747, 4.28, 6.416], [6.634, 3.973, 14.083], [3.699, 2.698, 7.414], [0.163, 8.6, 10.215], [4.596, 3.116, 11.136], [3.79, 0.089, 5.582], [4.878, 1.87, 12.18], [8.681, 3.822, 6.249], [6.807, 9.943, 8.567], [9.805, 9.906, 9.77], [2.841, 8.156, 13.2], [4.597, 8.189, 6.028], [6.177, 4.528, 7.966], [0.676, 4.201, 8.593], [3.871, 2.054, 10.089], [8.748, 3.639, 7.868], [8.982, 10.395, 5.361], [0.577, 5.536, 11.988], [6.761, 6.36, 10.157], [1.889, 9.407, 6.929], [8.011, 6.479, 7.852], [9.75, 2.162, 9.777], [7.659, 0.757, 9.027], [2.144, 4.004, 9.223], [4.516, 2.015, 8.632], [4.965, 9.604, 13.581], [9.978, 0.842, 7.577], [9.97, 1.032, 5.961], [5.452, 10.163, 7.677], [8.366, 7.775, 5.538], [2.332, 2.462, 9.77], [2.732, 6.909, 7.234], [0.991, 9.08, 11.514], [0.962, 0.732, 5.353], [1.814, 0.206, 13.366], [4.187, 0.792, 11.104], [1.548, 9.153, 13.008], [9.45, 2.54, 5.602], [2.49, 1.681, 7.091], [8.717, 2.726, 13.967], [7.912, 9.303, 5.879], [6.421, 7.816, 10.904], [6.484, 9.005, 9.802], [9.066, 6.73, 6.593], [7.121, 2.433, 13.87], [4.341, 6.862, 6.889], [4.889, 5.607, 5.984], [4.516, 8.11, 13.075], [9.337, 5.275, 5.911], [9.722, 3.664, 9.145], [4.909, 7.806, 11.532], [0.046, 7.358, 6.923], [2.503, 4.913, 10.516], [9.224, 4.715, 10.266], [7.828, 9.237, 7.513], [8.783, 9.718, 20.973], [6.801, 8.333, 17.983], [3.534, 3.027, 18.872], [-0.604, 0.969, 20.694], [6.114, 7.968, 22.064], [4.963, 2.718, 22.504], [3.523, 2.717, 20.984], [2.155, 9.71, 22.446], [4.389, 8.735, 16.46], [-0.289, 6.219, 22.51], [9.02, 0.905, 16.538], [4.963, 6.222, 22.504], [6.622, 1.478, 15.07], [3.672, 6.303, 18.842], [6.115, 4.469, 22.07], [2.154, 6.213, 22.458], [0.842, 5.897, 18.501], [-0.604, 4.467, 20.697], [8.78, 2.719, 20.976], [-0.03, 7.838, 18.455], [2.118, 0.967, 20.499], [4.643, 4.467, 20.688], [2.154, 2.709, 22.462], [5.682, 6.228, 17.189], [8.782, 6.219, 20.972], [9.393, 9.532, 18.858], [-0.289, 2.716, 22.513], [3.358, 3.317, 16.485], [8.674, 4.389, 16.64], [2.634, 5.86, 16.203], [1.646, 3.056, 12.234], [2.573, 4.833, 18.126], [8.731, 4.728, 14.432], [8.843, 6.226, 18.746], [4.784, 2.082, 17.676], [4.644, 7.965, 20.678], [3.526, 6.215, 20.983], [2.121, 7.955, 20.498], [7.402, 2.722, 22.442], [7.623, 6.625, 17.124], [4.076, 0.777, 16.302], [0.587, 8.351, 14.053], [0.863, 7.964, 22.083], [0.861, 4.464, 22.089], [7.371, 4.468, 20.485], [1.594, 0.916, 17.202], [4.906, 7.841, 18.278], [7.371, 0.973, 20.484], [6.112, 0.969, 22.067], [7.644, 6.296, 15.144], [7.844, 2.369, 17.016], [7.402, 9.719, 22.434], [9.834, 4.453, 18.372], [8.792, 2.798, 18.749], [1.693, 6.503, 14.625], [2.118, 4.456, 20.505], [-0.288, 9.716, 22.511], [3.528, 9.715, 20.976], [7.412, 8.204, 12.094], [0.863, 0.965, 22.085], [6.023, 3.383, 17.023], [-0.601, 7.969, 20.689], [5.538, 10.191, 15.344], [4.963, 9.718, 22.497], [7.403, 6.222, 22.436], [1.393, 8.43, 17.25], [7.373, 7.966, 20.482], [9.193, 7.98, 16.81], [1.284, 2.498, 14.812], [4.641, 0.969, 20.682], [2.756, 9.82, 17.189], [8.153, 9.84, 17.347], [4.911, 5.055, 15.267], [8.585, 8.103, 13.943], [6.563, 0.797, 17.63], [3.943, 2.009, 13.52], [7.278, 9.28, 15.495], [4.939, 6.966, 14.085], [8.687, 5.786, 12.665], [3.754, 9.558, 18.819], [2.168, 1.916, 13.447], [0.002, 5.625, 14.798], [1.803, 2.434, 16.468]]}, "run_times": ["melt and quench of 2 cells with the learned potential PET-MAD, 64 runs (155 atoms): 2,180 to 5,433 s each on 4 vCPUs (AMD EPYC, Intel Xeon).", "r²SCAN relaxation, 128 runs (155 atoms): 104 to 811 s each on 16 vCPUs (AMD EPYC, Intel Xeon).", "HSE06 single point, 4 runs (155 atoms): 494 to 588 s each on 16 vCPUs (AMD EPYC)."]}